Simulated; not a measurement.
{"formula": "MnNiSb", "space_group": "F-43m", "property": "relaxed structure and ground state", "method": {"name": "vdW-DF2", "program": "VASP 6.6.1", "in_general": "The crystal is relaxed with density functional theory in VASP, a plane-wave PAW code, using vdW-DF2, a nonlocal van der Waals functional, with spin. DFT starts from a learned potential's guess (PET-MAD or PET-OMat) where that lies near the starting structure, and from the starting structure too where the guess goes far. A few collinear magnetic orders are tried wherever a moment survives, and the relaxation keeps the starting symmetry unless such an order lowers it. All this is at 0 K, for perfectly ordered crystals, without zero-point energy, spin–orbit coupling or a Hubbard U. VASP gives the energies, forces and stresses, and our own optimiser moves the atoms and the cell, with the stress corrected for the finite cutoff.", "caveats": ["This functional's exchange is a GGA's, which makes a magnetic insulator's gap far too narrow, or closes it. In our test rev-vdW-DF2 gave NiCl₂ 1.0 eV, where HSE06 gave 4.2."]}, "notes": ["This functional's exchange is a GGA's, which makes a magnetic insulator's gap far too narrow, or closes it. In our test rev-vdW-DF2 gave NiCl₂ 1.0 eV, where HSE06 gave 4.2."], "structure": {"cell": {"a": 6.094}, "sites": [["Mn", "4a", 0, 0, 0], ["Ni", "4c", 0.25, 0.25, 0.25], ["Sb", "4b", 0.5, 0.5, 0.5]], "relaxed_in": "vdW-DF2", "starting_structure": "a measured one from the Crystallography Open Database", "before_relaxation": {"space_group": "F-43m", "cell": {"a": 5.927}, "sites": [["Mn", "4a", 0, 0, 0], ["Ni", "4c", 0.25, 0.25, 0.25], ["Sb", "4b", 0.5, 0.5, 0.5]]}}, "values": {"volume_Å3_per_atom": 18.86, "density_g_per_cm3": 6.91, "formation_energy_eV_per_atom": -0.088, "band_gap_eV": 0.0, "magnetic_order": "ferromagnetic", "net_spin_moment_μB_per_formula_unit": 4.01, "largest_atomic_spin_moment_μB": 3.7}, "measured": ["Measured at an unlisted temperature: a = 5.927 Å (Otto et al., Journal of Physics: Condensed Matter 1, 2341, 1989; COD 1538915). The relaxed volume is 8.7% larger."], "notes_on_the_results": {"notes": ["Relaxed MnNiSb: space group F-43m, 3 atoms in the primitive cell, 18.86 Å³ per atom, 6.91 g/cm³", "Neighbours: Mn has 4 Ni at 2.64 Å and 6 Sb at 3.05 Å. Ni has 4 Mn at 2.64 Å and 4 Sb at 2.64 Å. Sb has 4 Ni at 2.64 Å and 6 Mn at 3.05 Å.", "Formation energy: −0.088 eV per atom, from antiferromagnetic γ-Mn (space group I4/mmm, not its usual form), ferromagnetic fcc Ni (space group Fm-3m) and rhombohedral Sb (space group R-3m).", "Magnetism: ferromagnetic, with a net moment of 4.01 μB per formula unit (μ₀M = 0.825 T). The moments within atomic spheres, whose radii are about 0.4 of each atom's shortest bond and so grow with it, are Mn 3.70, Ni 0.25, Sb −0.05 μB.", "This is the lowest state found from five collinear starts. On the structure relaxed from parallel spins, rougher runs with fewer k-points give the states these energies in meV per Mn, by the share of Mn–Mn pairs that are opposed: parallel, 0; 1/4 at 4.31 Å and half at 6.09 Å, +87; 2/3 at 4.31 Å and none at 6.09 Å, +142; 2/3 at 4.31 Å and 1/3 at 6.09 Å, +172. With each relaxed and with the full k-points, the best other state of short period lies 146 meV per Mn higher. An order that turns over less often, as with two layers up and two down, or unevenly, as with one spin in four, lies closer to parallel spins, at +87 meV per Mn in the rougher runs, but isn't counted as the best other state. The list leaves out further states, from +187 up.", "Band gap (vdW-DF2): none, so it is a metal. The density of states at the Fermi level, averaged over about 0.1 eV, is 0.29 per eV per atom. Its spin polarisation is 90%, in favour of the majority spin. It is on the verge of being a half-metal, and isn't counted as one: the minority spin has a gap of 0.43 eV, with the Fermi level within 0.05 eV of its lower edge."]}, "run_times": {"this_calculation": ["VASP, vdW-DF2 single point, 8 runs (spin-polarised): from 28 s (3 atoms, 5×5×5 k-mesh, light settings) to 11 min (12 atoms, 128 k-points, light settings) on 16 vCPUs, summing to 24 min.", "The learned potential PET-OMat, finite-difference Hessian to precondition DFT's relaxation, 3 runs: from 8 s (3 atoms) to 10 s (6 atoms) on 4 vCPUs (Intel Xeon), summing to 27 s.", "VASP, vdW-DF2 relaxation, 3 runs (spin-polarised, 3 steps): from 2.5 min (3 atoms, 7×7×7 k-mesh) to 4.2 min (6 atoms, 245 k-points) on 16 vCPUs, summing to 10 min.", "VASP, vdW-DF2 single point with band energies (3 atoms, 2,000 k-points, bands at 99 k-points, spin-polarised): 1.8 min on 16 vCPUs (AMD EPYC).", "Together these used 9.7 vCPU-hours."]}}